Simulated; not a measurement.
{"formula": "CoAlGe", "space_group": "P4/nmm", "property": "relaxed structure and formation energy", "method": {"name": "r²SCAN", "program": "dft", "known_error": "On magnetic metals in our tests, it missed measured formation enthalpies by 0.08 eV per atom and volumes by 2% on average. Its competing phases and elements may have used one too. Put on one zero, their energies agreed within 0.13 meV per atom in nine of ten, but about one magnetic run in fifty ended in another state."}, "notes": ["A learned potential took the relaxation's first steps, and DFT finished it. No distortion of lower symmetry was looked for, except any that an order of spins or orbitals brings, so the crystal may be unstable against one.", "The hull is built from a list of measured and predicted phases of these elements, in the same method. Most of those were relaxed by a learned potential and then loosely by DFT, which in a few left the potential's cell as it was.", "In our tests the cohesive energies of 22 transition metals missed by 0.4 eV per atom on average, and a compound carries its elements' errors in proportion.", "The states at the Fermi level are averaged over about 0.1 eV.", "The formation energy is relative to ferromagnetic fcc Co (lower in r²SCAN than its usual form), fcc Al and diamond Ge.", "Our list of phases has no other structure of this formula, so none was compared.", "r²SCAN puts the magnetic metals Cr, Fe and Co too low in energy beside many of their compounds, so one that has been made can seem unstable, most of all where that element is among its competing phases. In our tests, the formation energies of CoSb, Co₂P, Zr₂Co, HfCo₂, FeGe, FeSi and Cr₃Si lay about 0.1 to 0.2 eV per atom above measured ones, but those of Pt's alloys with Cr or Fe (CrPt₃, FePt, FePt₃ and Fe₃Pt) lay about as far below.", "r²SCAN can give a metal moments that are too large, or that the real one lacks, and can choose the wrong order."], "caution": "Some of these results are doubtful; see the notes after them.", "values": {"formation_energy_eV_per_atom": -0.263, "energy_above_hull_meV_per_atom": 95, "cohesive_energy_eV_per_atom": 4.33, "band_gap_eV": 0.0, "states_at_fermi_level_per_eV_per_atom": 0.31, "unenhanced_sommerfeld_coefficient_mJ_per_K2_per_mol_of_atoms": 0.73, "density_g_per_cm3": 6.24, "volume_Å3_per_atom": 14.05, "magnetic_order": "antiferromagnetic", "kind_of_order_is_decided_in_this_method": false, "net_moment_μB_per_formula_unit": 0.0, "dimensions_of_bonding": 3, "is_polar": false, "nearest_neighbours_Å": {"Co–Ge": 2.44, "Co–Al": 2.47}, "neighbours": {"Co": "4 Ge at 2.44 Å, 4 Al at 2.47 Å and 4 Co at 2.77 Å [distorted cuboctahedron]", "Al": "4 Co at 2.47 Å and 5 Ge (1 at 2.53 and 4 at 2.77 Å)", "Ge": "4 Co at 2.44 Å and 5 Al (1 at 2.53 and 4 at 2.77 Å)"}, "shortest_distances_of_other_pairs_Å": {"Al–Al": 3.73, "Ge–Ge": 3.78}, "lowest_mixture_of_other_formulas": [{"formula": "CoAl", "space_group": "Pm-3m", "share_of_atoms": 0.667, "formation_energy_eV_per_atom": -0.537, "structure_is_from": "the Materials Project"}, {"formula": "Ge", "share_of_atoms": 0.333}], "energy_above_that_mixture_meV_per_atom": 95}, "structure": {"origin_choice": 2, "cell": {"a": 3.922, "c": 5.483}, "sites": [["Co", "2a", 0.75, 0.25, 0], ["Al", "2c", 0.25, 0.25, 0.2731], ["Ge", "2c", 0.25, 0.25, 0.7348]], "relaxed_in": "r²SCAN", "before_relaxation": {"source": "a guess, made by putting other elements into another crystal's structure, and relaxing or resizing it with learned potentials", "space_group": "P4/nmm", "origin_choice": 2, "cell": {"a": 3.914, "c": 5.489}, "sites": [["Co", "2a", 0.75, 0.25, 0], ["Al", "2c", 0.25, 0.25, 0.2749], ["Ge", "2c", 0.25, 0.25, 0.7347]]}}, "notes_on_the_results": {"notes": ["The relaxed crystal is itself among the listed phases, one built by analogy with a form of MnAlGe.", "The magnetic order is undecided, since the lowest states are too close to rank with confidence."]}, "run_times": {"relaxation_and_ground_state": ["The learned potential PET-OMat, first guess at the structure, which DFT may not use (6 atoms): 8 s on 4 vCPUs (AMD EPYC).", "r²SCAN single point, 12 runs: from 7 s (6 atoms, 392 k-points, light settings) to 18 s (12 atoms, 200 k-points, spin-polarised, light settings) on 4 vCPUs (AMD EPYC), summing to 2.5 min.", "r²SCAN single point, 7 runs (spin-polarised): from 8 s (12 atoms, 256 k-points, light settings) to 16 s (24 atoms, 128 k-points, light settings) on 16 vCPUs (AMD EPYC), summing to 81 s.", "r²SCAN relaxation, 4 runs (spin-polarised): from 8 s (6 atoms, 490 k-points, 5 steps) to 18 s (12 atoms, 588 k-points, 3 steps) on 16 vCPUs (AMD EPYC), summing to 52 s.", "r²SCAN single point (6 atoms, 392 k-points, spin-polarised, light settings): 52 s on 4 vCPUs (AMD EPYC).", "r²SCAN single point with band energies (12 atoms, 588 k-points, bands at 126 k-points, spin-polarised): 19 s on 16 vCPUs (AMD EPYC).", "Together these used 55 vCPU-minutes."]}}